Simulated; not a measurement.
{"formula": "LiCoInF6", "space_group": "P4_2nm", "property": "Bader charges", "method": {"name": "r²SCAN+U (U = 2.3 eV on Co), with Bader's analysis of the density", "program": "our DFT code", "known_error": "In our tests on over 100 crystals, our DFT code's and VASP's mean charges of an element differed by 0.01 e in the median, and by about 0.3 e at most, in perchlorates, where our DFT code's match a calculation with all the electrons."}, "notes": ["A Bader charge is not an oxidation state: in a salt it's usually smaller, and in an alloy it also counts how the atoms share the space.", "Our own script averages the atoms' charges, and gives any maximum of the density on a bond between two like atoms of a non-metal or metalloid to those atoms.", "The remaining notes are on the crystal's structure and ground state.", "In our tests on five chlorides and bromides, the gap in r²SCAN with a U was up to 1.5 eV too narrow. We have tested no fluoride, whose gap may be several eV too narrow.", "r²SCAN+U can choose the wrong magnetic order, or give one to a crystal that really has none."], "caution": "The crystal's structure or ground state is in some doubt; see the notes after the results.", "values": {"mean_charges_e": {"Li": 0.93, "Co": 1.56, "In": 2.2, "F": -0.78}, "mean_basin_volumes_Å3": {"Li": 3.0, "Co": 9.3, "In": 11.2, "F": 14.1}}, "structure": {"cell": {"a": 4.759, "c": 9.519}, "sites": [["Li", "2a", 0, 0, 0], ["Co", "2a", 0, 0, 0.331], ["In", "2a", 0, 0, 0.6648], ["F", "4c", 0.1915, 0.1915, 0.1639], ["F", "4c", 0.1982, 0.1982, 0.4961], ["F", "4c", 0.1993, 0.1993, 0.8325]], "relaxed_in": "r²SCAN+U (U = 2.3 eV on Co)", "starting_structure": "a calculated one from the Alexandria database"}, "ground_state": {"method": "r²SCAN+U", "program": "our DFT code", "energy_above_hull_meV_per_atom": 7, "magnetic_order": "antiferromagnetic", "kind_of_order_is_decided_in_this_method": false}, "notes_on_the_results": {"notes": ["The remaining notes are on the crystal's structure and ground state.", "The magnetic order is undecided, since the lowest states are too close to rank with confidence.", "The gap depends on the order: in r²SCAN+U and on the same k-points, another state, with a net moment of 3.0 μB per formula unit, has a gap that is 0.10 eV narrower."]}, "run_times": {"this_property": ["Our DFT code, r²SCAN+U single point with Bader charges (36 atoms, 96 k-points, spin-polarised): 1.7 min on 16 vCPUs (Intel Xeon)."]}}